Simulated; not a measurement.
{"material": "amorphous SiO₂/largely crystalline HfO₂ with an oxide layer of 50% In and 50% U", "family": "dipole layers between amorphous silica and largely crystalline hafnia", "design": {"dopant": "U", "codopant": "In", "share": 50}, "added_cations_1e14_per_cm2": {"In": 3.63, "U": 3.63}, "method": "Learned potentials made this structure. NEP89 quenched the two films, and PET-MAD relaxed them, and then, with every mass set to 25 u, melted the middle of the stack at 5000 K, held it at 3200 K for 4.5 ps, cooled it to 1400 K in 9 ps and then to 100 K, and relaxed it. r²SCAN at 500 eV (PAW, Γ point, dipole correction) then relaxed it for up to 12 steps, towards 0.12 eV/Å. Atoms tagged 0 stayed where the potentials put them, and those tagged 2 moved as one body. The undoped stacks' and crystalline oxides' values were calculated beforehand in the DFT code, with the same PAW files. A threshold shift is the vacuum step of a blank, which is the same stack with a layer of HfO₂, less this stack's.", "check_against_measurements": "This method missed its check: for six elements, differences between mean shifts were 0.32 V off, where 0.25 was allowed and predicting no change gives 0.44. That supports a large change's direction, and not its size. The other quantities are unchecked. No measured shift was compared for In. No measured shift was compared for U.", "limits": "There is no silicon channel, gate metal or fixed charge, and the layer was put at the interface by hand. The potentials have no explicit long-range electrostatics. PET-MAD's energies favour large dipoles more than r²SCAN's do, so it probably exaggerates differences between layers. The slab's free faces can set its gap. The melt's height is fixed by an assumed volume for each oxide, which the added thickness mostly repeats.", "note": "This is one small glass. Its step scatters from glass to glass by 0.6 to 1.2 V, depending on the layer, so only the mean of many is a prediction. A state's shares are as the DFT code divides it among the atoms, and another division would give other shares.", "zero_of_the_shifts": "The blank only adds HfO₂ to HfO₂, which should shift nothing, yet its vacuum step lies 0.26 ± 0.05 V from that of the stack with no layer, for an unknown cause. So the zero of these shifts is unsure by about that much, and those from the blank were mostly more negative than the measured ones. This layer's mean shift is negative from the blank and positive from the stack with no layer, so the calculation doesn't show which way it moves a threshold.", "threshold_shift_of_all_cells_V": {"mean": -0.14, "standard_error": 0.062, "cells": 125, "mean_from_the_stack_with_no_layer": 0.115}, "r2SCAN": {"vacuum_step_hafnia_less_silica_eV": -2.87, "slab_gap_eV": 1.205, "highest_filled_state_shares": {"O": 0.94, "Si": 0.03, "Hf": 0.0, "U": 0.01, "In": 0.01}, "lowest_empty_state_shares": {"O": 0.09, "Si": 0.0, "Hf": 0.0, "U": 0.91, "In": 0.0}, "threshold_shift_V": 1.226, "largest_force_left_eV_per_angstrom": 0.857, "dopants": {"In": {"effective_coordination_number": 4.66, "oxygen_bond_angstrom": 2.141, "share_of_its_oxygens_on_Si": 0.33, "share_of_its_oxygens_on_Hf": 0.44}, "U": {"effective_coordination_number": 4.52, "oxygen_bond_angstrom": 2.011, "share_of_its_oxygens_on_Si": 0.33, "share_of_its_oxygens_on_Hf": 0.28}}, "Si_O_Si_bridges": 42, "oxygens_on_one_Si": 12, "O_O_bonds": 0}, "structure_from_the_learned_potentials": {"cell_angstrom": [10.5, 10.5, 30.0], "elements": "O O O O O O Si Si Si O O O Si O Si Si Si Si O O O O O Si O O O Si O O Si O O O Si O O O Si O O Si O O O O O Si Si O Si O O O O O Si O O Si O Si O Si Si Si O O Si O O O O Hf Hf O Hf Hf O O Hf O O O Hf O O O O O O O Hf O Hf O O O O O Hf Hf O O O Hf Hf Hf O Hf O Hf O O O Hf O Hf O O O O O Hf O O O O O Hf O O Hf O Hf O O O Hf O O Hf Hf O O U O O O O U O O In O U In O O O O O O In O O U In O O", "tags": "11001100000011010001100001110101101101101100000100001011100001010101011112222112122221212122212121222122211211112112121221211112221211111111221211111111111111111111111111", "positions_angstrom": [[9.044, 4.098, 11.787], [3.713, 7.972, 10.56], [2.245, 6.961, 6.054], [9.739, 0.756, 5.268], [0.782, 1.329, 11.22], [6.984, 10.194, 10.364], [4.377, 3.445, 6.836], [8.325, 4.834, 6.616], [2.793, 5.748, 6.983], [3.972, 4.904, 6.204], [1.731, 2.239, 8.906], [9.006, 8.667, 5.596], [4.107, 1.55, 11.569], [3.28, 9.655, 14.836], [6.05, 4.673, 8.844], [7.762, 0.334, 11.662], [5.438, 9.182, 6.672], [8.047, 7.608, 6.393], [8.058, 1.578, 7.039], [3.059, 2.624, 10.988], [0.642, 5.897, 12.079], [2.16, 9.079, 7.805], [0.265, 2.458, 6.844], [9.608, 6.411, 8.627], [4.755, 3.789, 8.396], [7.014, 3.927, 9.934], [5.239, 2.239, 12.398], [0.323, 10.282, 11.282], [3.973, 8.956, 5.997], [5.586, 1.295, 14.902], [6.451, 1.424, 6.916], [6.699, 4.362, 12.562], [1.527, 4.945, 15.444], [10.213, 9.863, 7.475], [10.199, 4.967, 11.152], [0.734, 3.914, 10.488], [1.187, 9.284, 5.398], [5.446, 6.001, 9.584], [2.248, 5.655, 12.232], [9.506, 5.06, 7.729], [9.47, 6.014, 10.151], [1.269, 6.302, 16.304], [5.422, 9.258, 8.315], [1.712, 4.614, 7.455], [3.032, 2.526, 6.722], [6.487, 8.022, 6.266], [5.645, 2.652, 6.204], [3.907, 6.535, 9.828], [9.346, 2.083, 6.178], [3.34, 6.514, 8.295], [2.411, 8.58, 6.269], [6.914, 4.845, 7.463], [7.769, 1.938, 11.53], [8.411, 7.38, 8.002], [0.547, 9.555, 9.876], [1.327, 9.371, 12.249], [1.55, 2.534, 10.457], [0.404, 7.352, 8.398], [8.251, 6.157, 5.679], [1.647, 2.975, 7.477], [6.047, 0.08, 6.113], [2.236, 3.787, 14.607], [5.942, 1.275, 8.449], [7.525, 3.566, 11.462], [10.173, 9.781, 5.854], [5.7, 10.478, 9.405], [8.738, 3.546, 5.695], [4.488, 0.4, 10.432], [0.667, 8.96, 8.419], [7.133, 10.272, 13.066], [9.282, 10.238, 11.707], [2.375, 4.261, 13.068], [0.279, 7.374, 15.666], [1.92, 4.345, 23.2], [8.917, 4.339, 23.206], [0.168, 0.204, 22.908], [0.173, 6.929, 24.301], [5.204, 5.249, 19.359], [5.424, 9.394, 21.074], [7.171, 5.454, 22.921], [8.804, 0.111, 19.226], [7.171, 0.205, 22.915], [5.422, 5.785, 24.732], [0.152, 2.926, 22.717], [3.669, 1.676, 24.301], [8.94, 4.087, 21.021], [1.918, 0.536, 24.718], [0.128, 3.793, 19.076], [5.417, 2.973, 24.685], [8.905, 9.344, 21.076], [1.928, 8.229, 24.664], [3.687, 8.178, 22.713], [0.164, 1.677, 24.3], [2.277, 9.662, 17.382], [3.678, 6.931, 24.3], [3.308, 6.342, 19.688], [8.924, 8.226, 24.678], [6.428, 4.885, 15.428], [1.924, 5.789, 24.724], [1.912, 2.976, 24.667], [5.423, 9.591, 23.196], [7.142, 8.082, 20.652], [8.92, 0.531, 24.726], [3.672, 0.205, 22.906], [5.428, 8.227, 24.676], [7.19, 2.796, 20.53], [5.511, 0.145, 19.162], [5.423, 4.34, 23.209], [9.409, 2.98, 16.735], [3.666, 2.517, 20.587], [1.863, 1.454, 20.843], [6.749, 6.523, 16.294], [5.414, 0.53, 24.724], [3.658, 3.88, 19.01], [7.186, 4.39, 19.141], [7.167, 1.677, 24.308], [8.776, 10.373, 17.165], [8.919, 9.59, 23.199], [8.65, 6.84, 20.291], [8.926, 5.783, 24.73], [3.677, 2.926, 22.72], [2.753, 6.931, 16.589], [3.675, 5.453, 22.916], [10.487, 7.984, 20.592], [7.18, 1.394, 18.919], [5.395, 4.048, 21.069], [10.247, 8.9, 18.846], [8.91, 2.974, 24.684], [7.165, 2.924, 22.723], [1.921, 9.595, 23.193], [0.518, 6.171, 20.219], [0.169, 5.452, 22.915], [3.849, 8.007, 20.606], [5.022, 8.721, 12.902], [0.129, 2.547, 20.624], [0.347, 10.448, 15.506], [8.878, 1.531, 20.769], [5.433, 10.242, 17.018], [1.852, 5.0, 19.261], [4.245, 8.893, 18.907], [0.167, 8.176, 22.715], [7.175, 6.931, 24.307], [9.127, 5.266, 19.102], [7.177, 8.175, 22.718], [0.707, 5.801, 17.745], [3.28, 8.877, 12.516], [0.1, 1.127, 18.82], [3.259, 0.634, 12.645], [2.824, 6.893, 13.088], [3.056, 5.53, 10.821], [10.074, 1.426, 16.154], [5.548, 6.407, 17.814], [5.487, 1.568, 20.739], [9.5, 8.343, 16.883], [1.936, 3.986, 21.058], [3.83, 8.715, 16.691], [1.856, 0.037, 19.227], [7.168, 9.264, 19.084], [8.45, 6.458, 17.497], [5.291, 7.942, 15.64], [1.457, 2.355, 14.874], [5.6, 6.795, 20.651], [1.918, 8.955, 20.805], [5.706, 3.498, 14.068], [8.29, 1.162, 14.964], [3.758, 3.275, 14.994], [6.825, 10.266, 15.133], [3.346, 1.201, 14.67], [3.69, 1.065, 19.064], [7.761, 8.466, 15.553]]}, "structure_after_r2SCAN": {"cell_angstrom": [10.5, 10.5, 30.0], "elements": "O O O O O O Si Si Si O O O Si O Si Si Si Si O O O O O Si O O O Si O O Si O O O Si O O O Si O O Si O O O O O Si Si O Si O O O O O Si O O Si O Si O Si Si Si O O Si O O O O Hf Hf O Hf Hf O O Hf O O O Hf O O O O O O O Hf O Hf O O O O O Hf Hf O O O Hf Hf Hf O Hf O Hf O O O Hf O Hf O O O O O Hf O O O O O Hf O O Hf O Hf O O O Hf O O Hf Hf O O U O O O O U O O In O U In O O O O O O In O O U In O O", "tags": "11001100000011010001100001110101101101101100000100001011100001010101011112222112122221212122212121222122211211112112121221211112221211111111221211111111111111111111111111", "positions_angstrom": [[8.933, 4.131, 11.858], [3.626, 7.91, 10.582], [2.245, 6.961, 6.054], [9.739, 0.756, 5.268], [0.784, 1.257, 11.231], [6.989, 10.138, 10.362], [4.377, 3.445, 6.836], [8.325, 4.834, 6.616], [2.793, 5.748, 6.983], [3.972, 4.904, 6.204], [1.731, 2.239, 8.906], [9.006, 8.667, 5.596], [4.04, 1.448, 11.604], [3.631, 9.922, 14.927], [6.05, 4.673, 8.844], [7.724, 0.299, 11.665], [5.438, 9.182, 6.672], [8.047, 7.608, 6.393], [8.058, 1.578, 7.039], [3.044, 2.56, 11.025], [0.667, 5.705, 12.158], [2.16, 9.079, 7.805], [0.265, 2.458, 6.844], [9.608, 6.411, 8.627], [4.755, 3.789, 8.396], [7.075, 3.884, 9.842], [5.012, 2.029, 12.745], [0.291, 10.223, 11.3], [3.973, 8.956, 5.997], [6.461, 1.703, 15.014], [6.451, 1.424, 6.916], [6.394, 4.274, 12.303], [2.049, 5.006, 15.512], [10.213, 9.863, 7.475], [10.166, 4.896, 11.185], [0.639, 3.79, 10.532], [1.187, 9.284, 5.398], [5.435, 5.97, 9.63], [2.288, 5.527, 12.216], [9.506, 5.06, 7.729], [9.528, 5.979, 10.161], [2.008, 6.593, 15.909], [5.422, 9.258, 8.315], [1.712, 4.614, 7.455], [3.032, 2.526, 6.722], [6.487, 8.022, 6.266], [5.645, 2.652, 6.204], [3.879, 6.493, 9.828], [9.346, 2.083, 6.178], [3.34, 6.514, 8.295], [2.411, 8.58, 6.269], [6.914, 4.845, 7.463], [7.636, 1.911, 11.542], [8.411, 7.38, 8.002], [0.535, 9.534, 9.883], [1.187, 9.267, 12.295], [1.535, 2.465, 10.461], [0.404, 7.352, 8.398], [8.251, 6.157, 5.679], [1.647, 2.975, 7.477], [6.047, 0.08, 6.113], [2.686, 3.819, 14.655], [5.942, 1.275, 8.449], [7.479, 3.536, 11.383], [10.173, 9.781, 5.854], [5.724, 10.472, 9.39], [8.738, 3.546, 5.695], [4.565, 0.44, 10.438], [0.667, 8.96, 8.419], [7.111, 10.266, 13.108], [9.243, 10.24, 11.695], [2.593, 4.188, 13.087], [0.92, 7.53, 15.217], [2.047, 4.684, 23.061], [9.044, 4.678, 23.067], [0.295, 0.542, 22.769], [0.3, 7.267, 24.162], [5.368, 5.63, 19.212], [5.572, 9.769, 20.975], [7.298, 5.793, 22.782], [8.915, 0.508, 18.99], [7.298, 0.544, 22.776], [5.549, 6.124, 24.593], [0.279, 3.264, 22.578], [3.796, 2.014, 24.162], [9.084, 4.425, 20.926], [2.045, 0.874, 24.579], [0.261, 4.245, 18.838], [5.544, 3.312, 24.547], [9.054, 9.745, 20.91], [2.055, 8.567, 24.525], [3.814, 8.516, 22.574], [0.291, 2.015, 24.161], [2.519, 9.437, 17.454], [3.805, 7.269, 24.162], [3.504, 6.679, 19.593], [9.05, 8.564, 24.539], [6.977, 5.304, 15.265], [2.051, 6.127, 24.585], [2.038, 3.314, 24.528], [5.55, 9.929, 23.058], [7.269, 8.503, 20.511], [9.046, 0.869, 24.587], [3.799, 0.544, 22.767], [5.555, 8.566, 24.537], [7.286, 3.131, 20.416], [5.625, 0.53, 19.066], [5.55, 4.678, 23.07], [9.782, 3.275, 16.149], [3.753, 2.889, 20.439], [1.935, 1.793, 20.613], [7.278, 6.917, 16.202], [5.541, 0.869, 24.585], [3.806, 4.239, 18.86], [7.303, 4.713, 19.058], [7.294, 2.015, 24.169], [8.711, 10.973, 16.931], [9.046, 9.928, 23.06], [8.765, 7.229, 20.275], [9.053, 6.122, 24.591], [3.804, 3.265, 22.581], [3.534, 7.219, 15.824], [3.802, 5.791, 22.777], [10.603, 8.373, 20.427], [7.269, 1.785, 18.82], [5.506, 4.425, 20.929], [10.325, 9.281, 18.634], [9.037, 3.312, 24.545], [7.292, 3.262, 22.584], [2.048, 9.933, 23.054], [0.596, 6.562, 19.942], [0.296, 5.79, 22.776], [4.0, 8.348, 20.489], [4.914, 8.645, 12.83], [0.29, 2.967, 20.445], [0.697, 10.441, 15.916], [9.066, 1.912, 20.53], [5.432, 10.687, 16.974], [2.024, 5.397, 19.056], [4.578, 9.194, 18.839], [0.294, 8.515, 22.576], [7.302, 7.269, 24.169], [9.204, 5.609, 19.143], [7.304, 8.513, 22.579], [1.632, 6.547, 17.498], [3.167, 8.801, 12.532], [0.263, 1.477, 18.494], [3.155, 0.456, 12.557], [2.819, 6.8, 13.059], [3.019, 5.442, 10.77], [10.498, 1.65, 16.003], [5.904, 6.772, 17.649], [5.572, 1.95, 20.638], [10.348, 8.53, 16.622], [2.046, 4.337, 20.916], [4.31, 8.968, 16.64], [1.988, 0.32, 18.959], [7.318, 9.663, 18.918], [8.922, 6.672, 17.437], [6.109, 8.598, 15.592], [1.974, 2.37, 14.98], [5.775, 7.165, 20.503], [2.051, 9.294, 20.637], [6.15, 3.703, 14.22], [9.102, 0.996, 14.464], [4.234, 3.448, 15.072], [7.481, 10.47, 15.171], [4.059, 1.348, 14.468], [3.785, 1.397, 18.947], [8.561, 8.659, 15.512]]}, "run_times": ["melt and quench of 2 cells with the learned potential PET-MAD, 64 runs (170 atoms): 2,720 to 5,560 s each on 4 vCPUs (AMD EPYC, Intel Xeon).", "r²SCAN relaxation, 128 runs (170 atoms): 458 to 3,159 s each on 16 vCPUs (AMD EPYC, Intel Xeon).", "HSE06 single point, 4 runs (170 atoms): 828 to 1,350 s each on 16 vCPUs (AMD EPYC, Intel Xeon)."]}